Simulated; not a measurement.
{"formula": "Ca2IrCdN", "space_group": "P4/mmm", "property": "optical response and colour of a metal", "method": {"name": "r²SCAN", "program": "dft", "known_error": "In our tests on 21 metals, its reflectance near 633 nm missed the measured one by 4 percentage points in the median, but by 19 to 28 in copper, TiN and AuAl₂, and in an earlier test by 38 in VN."}, "notes": ["The spectrum is that of independent particles, without local fields or spin–orbit coupling. The free electrons' damping isn't calculated, but taken as 0.1 eV. The transitions between bands are smeared by 0.1 eV, and their lifetimes, which would smooth peaks and dips, are left out.", "The lowest plasmon is taken as the first energy at which ε₁ rises through zero with an ε₂ under 2, or under 5 if that zero is sharp. The strongest peak of energy loss can lie far higher. Over 8 eV ε₁ often grazes zero, so the plasmon can be many eV wide, and another zero could have counted. Its energy hasn't been tested against measurement."], "values": {"unscreened_plasma_energy_of_free_electrons_eV": 4.13, "least_unscreened_plasma_energy_over_polarisations_eV": 4.01, "polarisation_of_plasmon_and_onset": "none, as they are those of the mean ε", "lowest_plasmon_eV": 8.5, "interband_onset_eV": null, "reflectance_percent": {"450 nm": 52, "550 nm": 52, "633 nm": 51, "650 nm": 51}, "permittivity_at_633_nm": {"ε1": -7.8, "ε2": 12}, "interband_ε2": {"0.5 eV": 47, "0.75 eV": 46, "1 eV": 25, "1.25 eV": 23, "1.5 eV": 21, "2 eV": 11, "3 eV": 8.7, "5 eV": 3.3}, "plasmonic_quality_−ε1/ε2_at_633_nm": 0.64, "colour_CIELAB": {"L*": 77, "a*": 0, "b*": 0, "C*": 0}, "sunlight_absorbed_by_an_opaque_piece_percent": 43, "daylight_through_a_10_nm_film_percent": 36, "width_of_hyperbolic_range_eV": 0.0, "absorption_of_a_small_sphere_in_water_um2_per_um3": {"400 to 700 nm": 20, "700 to 1350 nm": 8.0}, "mean_interband_ε2_from_800_to_2500_nm": 32}, "structure": {"cell": {"a": 5.082, "c": 3.795}, "sites": [["Ca", "2e", 0, 0.5, 0.5], ["Ir", "1a", 0, 0, 0], ["Cd", "1c", 0.5, 0.5, 0], ["N", "1b", 0, 0, 0.5]], "relaxed_in": "r²SCAN", "starting_structure": "a calculated one from the Open Quantum Materials Database"}, "ground_state": {"method": "r²SCAN", "program": "dft", "energy_above_hull_meV_per_atom": 5, "magnetic_order": "none"}, "notes_on_the_results": {"notes": ["A reflectance is a flat surface's at normal incidence, and the colour is that of its mirror reflection in daylight. They and ε are means over polarisations. The film is free-standing, and the sunlight is AM1.5G. The sphere is far smaller than the wavelength, and a value for a range is a mean over photon energy.", "The crystal is so anisotropic that the film is calculated from the whole tensor of ε, and not from its mean. The film's value is the daylight that passes through flat grains which are much wider than the wavelength, averaged over all their orientations, for unpolarised light that falls face on. A single crystal 10 nm thick would pass 33 to 44%, depending on its orientation. A film whose grains are far smaller than its thickness would pass 36%, by Bruggeman's effective medium. We haven't tested either model of the grains against a measured film, and grains of a size between them can give a value outside both.", "The free electrons' plasma energy is 4.13 eV (4.2 across c and 4.0 along c). The mean ε₁ first rises through zero at 4.89 eV, but with an ε₂ of 3.6 that is too damped to count as a plasmon. With such a loss a zero counts only if its width is under a fifth of its energy, and this one's width is more than that energy. The lowest zero that is sharp, or has little loss, is the plasmon at 8.50 eV.", "Up to 8 eV, the mean ε₂ of the transitions between bands has local peaks of 57 at 0.6 eV and 4.7 at 5.6 eV. It is already over 1 at 0.3 eV, the lowest energy that is looked at, so no onset is given. A clear window, in which it stays under 1 just above the plasmon, is looked for only where the plasmon lies under 5 eV.", "At 633 nm, by axis, ε is 1.4 + 8.5i across c and −26 + 19i along c. Depending on the polarisation, it reflects 37% across c and 81% along c, a contrast of 44 points.", "Between 0.5 and 5 eV, a small sphere of it in water absorbs with its most prominent peak at 3.84 eV, where its cross-section for each volume is 80 μm² per μm³ and ε is −2.0 + 2.5i. The sphere's plasmon needs ε₁ near −3.5 and a small ε₂.", "From 5.71 eV to 7.50 eV, ε₁ is negative for one polarisation and positive for another, and that is the widest of several such stretches. But to count as hyperbolic it has to be larger in size than ε₂ in both, and no such range is 0.05 eV wide. Within that stretch it comes nearest at 6.40 eV, where ε is −1.1 + 3.6i across c and 1.1 + 3.9i along c."]}, "run_times": {"this_property": ["r²SCAN single point with independent-particle optics (5 atoms, 588 k-points, 294-point k-mesh for the optics, 77 bands, k·p interpolation between the k-points): 22 s on 4 vCPUs (AMD EPYC)."]}}